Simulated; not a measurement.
{"formula": "MnAl2O4", "space_group": "Fd-3m", "property": "relaxed structure and ground state", "method": {"name": "optB86b-vdW", "program": "VASP 6.6.1", "in_general": "The crystal is relaxed with density functional theory in VASP, a plane-wave PAW code, using optB86b-vdW, a nonlocal van der Waals functional, with spin. DFT starts from a learned potential's guess (PET-MAD or PET-OMat) where that lies near the starting structure, and from the starting structure too where the guess goes far. A few collinear magnetic orders are tried wherever a moment survives, and the relaxation keeps the starting symmetry unless such an order lowers it. All this is at 0 K, for perfectly ordered crystals, without zero-point energy, spin–orbit coupling or a Hubbard U. VASP gives the energies, forces and stresses, and our own optimiser moves the atoms and the cell, with the stress corrected for the finite cutoff.", "caveats": ["This functional's exchange is a GGA's, which makes a magnetic insulator's gap far too narrow, or closes it. In our test rev-vdW-DF2 gave NiCl₂ 1.0 eV, where HSE06 gave 4.2."]}, "notes": ["This functional's exchange is a GGA's, which makes a magnetic insulator's gap far too narrow, or closes it. In our test rev-vdW-DF2 gave NiCl₂ 1.0 eV, where HSE06 gave 4.2."], "structure": {"origin_choice": 2, "cell": {"a": 8.227}, "sites": [["Mn", "8a", 0.125, 0.125, 0.125], ["Al", "16d", 0.5, 0.5, 0.5], ["O", "32e", 0.2659, 0.2659, 0.2659]], "relaxed_in": "optB86b-vdW", "starting_structure": "a calculated one from the Materials Project", "before_relaxation": {"space_group": "Fd-3m", "origin_choice": 2, "cell": {"a": 8.187}, "sites": [["Mn", "8a", 0.125, 0.125, 0.125], ["Al", "16d", 0.5, 0.5, 0.5], ["O", "32e", 0.2664, 0.2664, 0.2664]]}}, "values": {"volume_Å3_per_atom": 9.94, "density_g_per_cm3": 4.12, "formation_energy_eV_per_atom": -2.746, "band_gap_eV": 2.43, "least_direct_gap_eV": 2.43, "magnetic_order": "antiferromagnetic", "net_spin_moment_μB_per_formula_unit": 0.0, "largest_atomic_spin_moment_μB": 3.85}, "notes_on_the_results": {"notes": ["Relaxed MnAl₂O₄: space group Fd-3m, 14 atoms in the primitive cell, 9.94 Å³ per atom, 4.12 g/cm³", "Neighbours: Mn has 4 O at 2.01 Å [MnO₄ tetrahedron]. Al has 6 O at 1.93 Å [AlO₆ octahedron, angles 82 to 98°]. O has 3 Al at 1.93 Å and 1 Mn at 2.01 Å. The shortest Al–Al distance is 2.91 Å, Mn–Al 3.41 Å and Mn–Mn 3.56 Å.", "Formation energy: −2.746 eV per atom, from antiferromagnetic γ-Mn (space group I4/mmm, not its usual form), fcc Al (space group Fm-3m) and O₂ molecules.", "Magnetism: antiferromagnetic, with no net moment. Spins are opposed in all of the Mn–Mn pairs at 3.56 Å. The spins form alternating (100) layers, 2.1 Å apart. The moments within atomic spheres, whose radii are about 0.4 of each atom's shortest bond and so grow with it, are Mn ±3.85, O ±0.05 μB.", "This is the lowest state found from five collinear starts. On the structure relaxed from parallel spins, rougher runs with fewer k-points give the states these energies in meV per Mn, by the share of Mn–Mn pairs that are opposed: this order (all at 3.56 Å), −54; 3/4 at 3.56 Å, −44; half at 3.56 Å, −33; 1/4 at 3.56 Å, −18.2; parallel, 0. With the full k-points, and relaxed only where that promised a gain, this state lies 54 meV per Mn below parallel spins. This order promised next to none, so its structure is the one to which the parallel start relaxed.", "Band gap (optB86b-vdW): 2.43 eV, direct, at Γ. The valence bands are as high at a point near k = (0.29, 0.29, 0), to within 0.01 eV. Here k is in the reciprocal axes of the conventional cell."]}, "run_times": {"this_calculation": ["VASP, optB86b-vdW single point, 6 runs (14 atoms, spin-polarised): from 28 s (3×3×3 k-mesh, light settings) to 90 s (5×5×5 k-mesh) on 16 vCPUs (AMD EPYC), summing to 5.5 min.", "VASP, optB86b-vdW single point, 3 runs (28 atoms, 32 k-points, spin-polarised, light settings): 87 s to 1.8 min each on 32 vCPUs, summing to 5.0 min.", "The learned potential PET-OMat, finite-difference Hessian to precondition DFT's relaxation (14 atoms): 11 s on 4 vCPUs (AMD EPYC).", "VASP, optB86b-vdW relaxation (14 atoms, 4×4×4 k-mesh, spin-polarised, 3 steps): 2.9 min on 16 vCPUs (AMD EPYC).", "VASP, optB86b-vdW single point with band energies (14 atoms, 5×5×5 k-mesh, bands at 42 k-points, spin-polarised): 2.6 min on 16 vCPUs (AMD EPYC).", "Together these used 5.6 vCPU-hours."]}}